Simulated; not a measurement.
{"subject": "Diffusion of one Mo adatom on Ru(0001), with a full layer of H in fcc hollows", "series": ["Adatoms on Ru(0001), with a full layer of H in fcc hollows, in which the adatom changes"], "substrate": "The cell has Ru₆₄H₁₆ and one adatom, in 10.79 × 10.79 Å at 120°, and is 22.9 Å high. The slab was cut from the bulk crystal, with 4 atomic layers. The lowest 2 are held at the bulk's places. Its lattice constants are r²SCAN+rVV10's. The clean slab was relaxed in each semilocal method, also from one random shake, which found nothing lower by over 0.02 eV.", "method": {"r²SCAN+rVV10": "Plane-wave PAW in the DFT code, with a cutoff of 510 eV (the middle of a smooth one), 3 × 3 k-points centred on Γ, Gaussian smearing of 0.15 eV extrapolated to zero, and a dipole correction. Sites and saddles were run without spin, unless a test of each found a lower magnetic state. Each site and saddle is converged to 0.03 eV/Å on DFT's own forces, and each saddle's DFT curvature along its path is negative or nearly zero, unless a doubt says otherwise. Forces had an SCF tolerance of 1e-6 eV an atom, which is looser than the default. Each energy had the default, and the program's search for lower electronic states.", "rev-vdW-DF2": "Converged in the same way in the same cell, with a cutoff of 510 eV. Its points began at r²SCAN+rVV10's, and it had no search of its own for other sites or paths.", "RPBE": "Converged in the same way in the same cell, with a cutoff of 510 eV. Its points began at r²SCAN+rVV10's, and it had no search of its own for other sites or paths.", "search": "The learned potential PET-MAD-S v1.6.0, corrected to this case's 48 r²SCAN+rVV10 points, proposed the structures. From 6 unlike places it found 5 sites and traced 36 paths between sites. Exchange with the surface's atoms isn't covered. Every energy here is DFT's, but which sites a saddle joins, and the stability of each point in other directions, rest on that corrected potential. Two uncorrected potentials also relaxed starts on and between the surface's caps, and gave no new low site.", "left_out": "The energies have no zero-point or thermal part, and no spin–orbit coupling. The cell is neutral, and the surface has no defects but those named."}, "known_errors": ["Against 87 measured barriers on flat faces, mostly of metals, r²SCAN+rVV10's median error is 26% (0.08 eV), more often too high than too low, which misses our mark of 20%. Between cases that share an adatom or a substrate and differ by over 0.1 eV, it has the right order in 169 of 186 pairs, with a mean error of 47% of the mean difference. The measurements have errors too, and those of different laboratories sometimes differ severalfold. Only 9 of them aren't on metals (Ge(001), Si(001), TiO2(110), graphene), and there the median error is 31% (0.09 eV), or 26% in PBEsol.", "Against 26 measured adsorption energies of metal atoms, nearly all on metals, r²SCAN+rVV10's median error is 26% (0.53 eV; always guessing the measured median gives 15%), and it binds too strongly in 21. That misses our mark of 10%.", "A harder search from other starts, begun on another potential, was made for 19 random cases of this sort (4 slower ones, on the less symmetric faces above all, had not ended, and may do worse). It changed 1 of 18 barriers by over 0.03 eV (+0.12 eV), and 3 more had a value in only one of the searches. Rearranged structures are only met by chance, and it met one over 0.1 eV below the usual search's lowest in 4 of those cases. In one its lowest site was 0.1 eV (3%) lower.", "Thicker or wider slabs of this sort weren't tried with an adatom."], "meanings": "An adsorption energy is from the clean slab and the free atom, and is negative where the atom binds. A barrier for hopping is the highest saddle on the lowest route that was found from the adatom's lowest site to a copy of it, less that site's energy. A structure counts as rearranged, and not as a site, if an atom of the slab has left its place, or if the adatom lies over 2 Å below where it would touch the slab from above (by covalent radii). Hydrogen isn't counted in that height, and at a site the hydrogens may have turned, and one may have left its atom, by up to 4.2 Å.", "doubts": ["Some of these results are doubtful; see the notes after them."], "energies_eV": {"barrier for hopping, in the easiest direction": {"r²SCAN+rVV10": 0.615, "rev-vdW-DF2": 0.64, "RPBE": 0.671}, "adsorption energy": {"r²SCAN+rVV10": -2.726, "rev-vdW-DF2": -3.616, "RPBE": -2.555}, "adsorption energy in the rearranged structure": {"r²SCAN+rVV10": -3.467}}, "agreement_between_methods": ["The barrier for hopping spans 0.056 eV among these 3 methods, or 9% of their mean size.", "The adsorption energy spans 1.061 eV among these 3 methods, or 36% of their mean size.", "They agree on the sign of each energy that more than one of them gives."], "routes_in_r²SCAN+rVV10": {"barrier for hopping, in the easiest direction": "Routes of this height span the whole plane. On the corrected potential one of them has 7 moves, of 1.3, 1.3, 0.1, 0.2, 0.2, 0.2 and 0.1 Å, and advances by (2.7, 0.0) Å. A move of under 0.3 Å is the surface's own rearrangement, such as a dimer's flip. At its highest saddle it is mostly the surface's atoms that move."}, "sites_and_saddles_in_r²SCAN+rVV10": {"lowest site": {"nearest_neighbours_A": "1 H at 1.85, 1 H at 2.09, 1 Ru at 2.23, 1 Ru at 2.34, 1 Ru at 2.52", "height_over_the_clean_slab's_outermost_atom_A": 0.77, "most_displaced_atom_of_the_slab": "H, by 1.97 Å, with its neighbours 1 Ru at 1.88, 1 Ru at 1.92, 1 Ru at 1.94, 1 Ru at 1.96, 1 Ru at 1.98, 1 Ru at 2.00 Å", "adatom's_Bader_charge_e": 0.75, "adatom's_Hirshfeld_moment_muB": 0.0, "change_in_the_work_function_eV": -0.84, "atoms_around_the_adatom_A": "Mo 0.00 0.00 0.00; H 0.49 1.78 0.05; H -1.61 1.16 -0.67; Ru 1.33 -0.54 -1.71; Ru -1.55 -0.51 -1.68; Ru -0.10 1.92 -1.63; H -0.14 -1.27 -2.74; H 2.65 -1.29 -0.69; H -2.87 -1.31 -0.69; Ru -0.12 -2.88 -1.77; H -0.14 3.56 -0.72; Ru 2.59 1.85 -1.83; Ru -2.86 1.86 -1.80; H 1.22 -3.60 -0.74; Ru -0.12 0.32 -3.92; H -1.46 -3.59 -0.74; H 3.93 1.06 -0.76"}, "saddle of the hop": {"energy_over_the_lowest_site_eV": 0.615, "nearest_neighbours_A": "1 H at 1.84, 1 Ru at 2.24, 1 Ru at 2.30, 1 Ru at 2.55", "height_over_the_clean_slab's_outermost_atom_A": 0.78, "most_displaced_atom_of_the_slab": "H, by 2.00 Å, with its neighbours 1 Ru at 1.90, 2 Ru at 1.93, 1 Ru at 1.95, 1 Ru at 1.97, 1 Ru at 1.98 Å", "adatom's_Bader_charge_e": 0.74, "adatom's_Hirshfeld_moment_muB": 0.0, "change_in_the_work_function_eV": -0.81, "adatom's_rough_share_of_the_motion_along_the_path": 0.0, "atoms_around_the_adatom_A": "Mo 0.00 0.00 0.00; H -1.61 -0.89 0.16; Ru -0.24 1.42 -1.72; Ru 1.24 -1.02 -1.65; Ru -1.71 -0.98 -1.62; H -0.27 -1.85 -1.78; H 1.10 0.53 -2.78; H -0.24 2.96 -0.70; H 2.52 -1.85 -0.67; Ru 2.51 1.33 -1.79; H -3.07 -1.89 -0.73; Ru -2.93 1.32 -1.84; H 2.46 2.85 -0.75; H 3.81 0.54 -0.75; Ru -0.26 -0.26 -3.93; Ru -0.21 -3.51 -1.82; H -2.91 2.88 -0.77"}, "other site 1": {"energy_over_the_lowest_site_eV": 0.134, "nearest_neighbours_A": "3 Ru at 2.32", "height_over_the_clean_slab's_outermost_atom_A": 0.75, "most_displaced_atom_of_the_slab": "H, by 2.05 Å, with its neighbours 3 Ru at 1.92, 2 Ru at 2.03, 1 Ru at 2.04 Å", "adatom's_Bader_charge_e": 0.67, "adatom's_Hirshfeld_moment_muB": 0.0, "change_in_the_work_function_eV": -0.82, "atoms_around_the_adatom_A": "Mo 0.00 0.00 0.00; Ru -1.44 0.83 -1.62; Ru 0.00 -1.66 -1.62; Ru 1.44 0.83 -1.62; H 0.00 0.00 -2.79; H 1.40 -2.40 -0.66; H 1.38 2.41 -0.66; H 2.78 -0.01 -0.66; H -1.38 2.41 -0.66; H -1.40 -2.40 -0.66; H -2.78 -0.01 -0.66; Ru 2.74 -1.58 -1.74; Ru 0.00 3.16 -1.74; Ru -2.74 -1.58 -1.74; Ru 1.36 -0.79 -3.89; Ru 0.00 1.58 -3.89; Ru -1.37 -0.79 -3.89"}, "rearranged structure": {"energy_over_the_lowest_site_eV": -0.741, "nearest_neighbours_A": "1 H at 1.90, 1 H at 1.99, 1 H at 2.17, 1 Ru at 2.22, 1 Ru at 2.31, 1 Ru at 2.61", "height_over_the_clean_slab's_outermost_atom_A": 0.69, "most_displaced_atom_of_the_slab": "H, by 1.24 Å, with its neighbours 1 Ru at 1.78, 1 Mo at 1.90 Å", "adatom's_Bader_charge_e": 0.86, "adatom's_Hirshfeld_moment_muB": 0.0, "change_in_the_work_function_eV": -0.7, "atoms_around_the_adatom_A": "Mo 0.00 0.00 0.00; H 0.48 1.83 0.11; H -0.09 -1.99 0.05; H -1.54 1.39 -0.63; Ru 1.38 -0.34 -1.71; Ru -1.55 -0.33 -1.69; Ru -0.07 2.09 -1.56; H 2.68 -1.08 -0.63; Ru -0.09 -2.59 -1.59; H -2.86 -1.10 -0.63; H 1.25 -3.43 -0.68; H -0.11 3.70 -0.64; H -1.43 -3.42 -0.68; Ru 2.63 2.06 -1.75; Ru -0.09 0.49 -3.83; Ru -2.83 2.07 -1.73; Ru 2.63 -2.64 -1.71"}}, "clean_surface": {"work_function_eV": {"r²SCAN+rVV10": 5.06, "rev-vdW-DF2": 5.17, "RPBE": 4.83}, "top_layer's_d_band_centre_from_the_Fermi_level_eV": {"r²SCAN+rVV10": {"Ru": -1.83}}}, "free_atom": {"moment_muB": {"r²SCAN+rVV10": 6.0, "rev-vdW-DF2": 6.0, "RPBE": 6.0}}, "notes_on_the_results": {"doubts": ["In rev-vdW-DF2 another search's lowest site relaxed into a rearranged structure, 0.71 eV under its own. So its barriers are those of a metastable adatom.", "In RPBE another search's lowest site relaxed into a rearranged structure, 0.67 eV under its own. So its barriers are those of a metastable adatom.", "The search met a structure in which the atom has gone beneath the surface, or displaced or reacted with its atoms, and which is 0.74 eV lower in r²SCAN+rVV10. So any barriers are those of a metastable adatom, and the barrier to that structure, which wasn't calculated, may be lower.", "In r²SCAN+rVV10 a path between sites that is lower than the hop leads down into a rearranged structure, on the corrected potential. It wasn't counted as a hop, so the atom may well sink or react before it hops, and no rates are given."]}, "run_times": ["r²SCAN+rVV10 relaxation of a clean slab (80 atoms): 441 s on 16 vCPUs (AMD EPYC).", "search for sites and paths on the learned potential PET-MAD-S v1.6.0 (81 atoms): 1,511 s on 8 vCPUs (AMD EPYC).", "r²SCAN+rVV10 single points that steer the search in the DFT code, 10 runs (81 atoms): 69 to 522 s each on 16 vCPUs (AMD EPYC).", "search for sites and paths on the learned potential PET-MAD-S v1.6.0, corrected to the DFT points so far, 6 runs (81 atoms): 751 to 1,905 s each on 16 vCPUs (AMD EPYC).", "r²SCAN+rVV10 points that settle a minimum, and its search for lower states, in the DFT code, 3 runs (81 atoms): 875 to 896 s each on 16 vCPUs (AMD EPYC).", "r²SCAN+rVV10 points that settle a saddle, and its search for lower states, in the DFT code, 5 runs (81 atoms): 208 to 1,108 s each on 16 vCPUs (AMD EPYC).", "search for sites between the caps, on the learned potential PET-MAD-S v1.6.0 (81 atoms): 56 s on 16 vCPUs (Intel Xeon).", "search for sites between the caps, on the learned potential PET-OMat-S v1.0.0 (81 atoms): 27 s on 16 vCPUs (Intel Xeon).", "r²SCAN+rVV10 single point of a clean slab, with the search for lower states, in the DFT code (80 atoms): 426 s on 16 vCPUs (AMD EPYC).", "r²SCAN+rVV10 states of a free atom in the DFT code (1 atoms): 32 s on 8 vCPUs (AMD EPYC).", "rev-vdW-DF2 relaxation of a clean slab, 2 runs (80 atoms): 35 to 281 s each on 16 vCPUs (AMD EPYC).", "rev-vdW-DF2 single point of a clean slab, with the search for lower states, in the DFT code (80 atoms): 289 s on 16 vCPUs (AMD EPYC).", "rev-vdW-DF2 states of a free atom in the DFT code (1 atoms): 24 s on 8 vCPUs (AMD EPYC).", "rev-vdW-DF2 points that settle a minimum, and its search for lower states, in the DFT code, 2 runs (81 atoms): 483 to 506 s each on 16 vCPUs (AMD EPYC).", "rev-vdW-DF2 points that settle a saddle, and its search for lower states, in the DFT code, 2 runs (81 atoms): 382 to 564 s each on 16 vCPUs (AMD EPYC).", "RPBE relaxation of a clean slab, 2 runs (80 atoms): 30 to 266 s each on 16 vCPUs (AMD EPYC).", "RPBE single point of a clean slab, with the search for lower states, in the DFT code (80 atoms): 233 s on 16 vCPUs (AMD EPYC).", "RPBE states of a free atom in the DFT code (1 atoms): 12 s on 8 vCPUs (AMD EPYC).", "RPBE points that settle a minimum, and its search for lower states, in the DFT code, 2 runs (81 atoms): 348 to 381 s each on 16 vCPUs (AMD EPYC).", "RPBE points that settle a saddle, and its search for lower states, in the DFT code, 2 runs (81 atoms): 352 to 464 s each on 16 vCPUs (AMD EPYC).", "rev-vdW-DF2 points that settle a minimum, and its search for lower states, in the DFT code (81 atoms): 50 s on one H100.", "RPBE points that settle a minimum, and its search for lower states, in the DFT code (81 atoms): 33 s on one H100."]}